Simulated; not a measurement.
{"formula": "TiSnO3", "space_group": "P2_1/m", "property": "point defect", "of": {"defect": "Sn on Ti's site"}, "method": {"name": "r²SCAN+rVV10 supercell at one k-point, searched from several starting structures in PBEsol, corrected for its size, and set against HSE06's band edges", "program": "VASP 6.6.1, with our DFT code for the band edges and the permittivity, and pydefect 0.10.1 for the correction"}, "notes": ["Charges from +2 to −2 were calculated, in a supercell of 60 atoms whose images lie 9.6 Å apart. There, at one mean-value k-point, away from Γ, VASP relaxed 18 defect structures with PBEsol, and then, with r²SCAN+rVV10, the best at each charge that the defect held. A relaxation stops, often at its first step in the second functional, once it is predicted to gain under 4 meV more in the first or 8 meV in the second, and that gain is counted. One that runs out of steps may have up to 50 meV left. The size correction (after Kumagai and Oba) uses a static permittivity of 11 to 38 by axis.", "An electron that might trap itself beside it wasn't sought. This Sn has no valence electron left to give once the defect's charge is 0, so at +2 the further holes are on the host's atoms. Only the nearest neighbours are listed, so longer bonds may be left out. In such a compound of Ti, HSE06's gap may be too wide as well as too narrow, and the levels' depths err with it. The edges' error also passes into the formation energies of charged states, and of those with a shallow or localised carrier.", "The remaining notes are on the crystal's structure and ground state.", "The gap in r²SCAN+rVV10 is typically 20 to 30% too narrow, by our tests."], "caution": "Some of these results are doubtful; see the notes after them.", "values": {"host_band_gap_eV": 3.09, "stable_charges": [0], "further_charges_may_be_stable": true, "transition_levels": [], "formation_energy_with_fermi_level_at_valence_band_top_eV": {"0": 0.68}, "formation_energy_with_fermi_level_in_mid_gap_eV": 0.68, "growth_for_these_energies": {"favours_the_defect": "most", "chemical_potentials_from_elements_at_0_K_eV": {"Sn": 0.0, "Ti": -4.28}, "in_equilibrium_with": ["the phases into which the crystal would decompose, in its place", "solid SnO₂ from the Materials Project", "solid TiO₂ from the Materials Project"]}}, "structure": {"cell": {"a": 6.151, "b": 3.658, "c": 6.702, "beta": 111.4}, "sites": [["Ti", "2e", 0.0178, 0.25, 0.1936], ["Sn", "2e", 0.4196, 0.25, 0.7225], ["O", "2e", 0.0532, 0.25, 0.902], ["O", "2e", 0.3091, 0.25, 0.3865], ["O", "2e", 0.8059, 0.25, 0.3269]], "relaxed_in": "r²SCAN+rVV10", "starting_structure": "a calculated one from the Alexandria database"}, "ground_state": {"method": "r²SCAN+rVV10", "program": "our DFT code", "energy_above_hull_meV_per_atom": 68, "magnetic_order": "none"}, "notes_on_the_results": {"notes": ["Aligned by the mean electrostatic potential, HSE06's valence-band top lies 0.28 eV below r²SCAN+rVV10's, and its conduction-band bottom 0.60 eV above r²SCAN+rVV10's, whose gap is 2.20 eV with the supercell's settings. These values leave out spin–orbit coupling, which hardly changes the ground state's gap. Unless it is said below, a deep level stays put while those edges move, so its depth changes by that edge's shift.", "At a charge of 0, it has 5 O at 1.96 to 2.11 Å, where Ti had 5 O at 1.79 to 2.04 Å. At a charge of +2, it has 5 O at 1.97 to 2.10 Å, where Ti had 5 O at 1.79 to 2.04 Å. At a charge of −2, it has 4 O at 2.11 to 2.26 Å, where Ti had 5 O at 1.79 to 2.04 Å (of which 1 O is now 2.66 Å away), and lies 0.5 Å off the site, and one O atom has moved 1.3 Å off its site. At a charge of +1 the defect has the localised hole. 42% of its orbital is on one Sn, with 24% in all on three O nearby. The Sn's 4 bonds to O, of 2.11 to 2.56 Å, shorten by between 0.08 and 0.21 Å. The Sn moves 0.21 Å relative to those neighbours.", "These energies put the crystal 68 meV per atom above its competing phases of other formulas, so it is taken as level with them, which narrows the chemical potentials' range or fixes them.", "The following capture's numbers are only for information, and aren't settled, since the energy of one of its two charges isn't. At a charge of +1 the defect can capture an electron from the conduction-band bottom, which frees 2.67 eV. The atoms then move, by 3.1 amu^½ Å in mass-weighted distance, and give 0.87 eV to phonons, so the emission peaks at 1.80 eV. Of that relaxation, 0.23 eV is the correction for the cell's size, mostly for the ions' polarisation beyond it. The motion and its forces are only those within the cell. By the forces that set off that motion, the phonons' mean energy is 53 meV, and so the Huang–Rhys factor is 17. That makes the band 0.50 eV wide at half its height in the cold, and 0.57 eV at 300 K. The two states' parabolas cross 0.93 eV up, which is the classical barrier to capture without light. Any error in HSE06's gap passes into these energies.", "At a charge of −2, but for the move of the conduction-band bottom to HSE06's, electrons are bound hardly more deeply than in the perfect crystal, if at all, and may lie on the host. So that charge isn't counted. A hole traps itself beside it by 0.42 eV, and in the perfect crystal by perhaps 0.30 eV, so the defect hardly binds it, and the energy and levels at a charge of +1 aren't counted. Whether a charge more positive than 0 is stable isn't known, since that turns on an energy that this method can't give. Whether a charge more negative than 0 is stable isn't known, since that turns on an energy that this method can't give.", "These numbers aren't settled, and are only for information. With the Fermi level at the valence-band top, the formation energy came out at −0.02 eV at a charge of +2, 0.26 eV at +1, 3.16 eV at −1 and 4.60 eV at −2. A localised carrier's energy is from an orbital of the distorted cell without it, and moves with its band edge from r²SCAN to HSE06. Counted from the valence-band top, the runs put the level (+2/+1) at 0.28 eV, the level (+1/0) at 0.42 eV and the level (0/−2) at 1.96 eV.", "O₂ is taken as no richer than at 1000 K and 1 bar, and all else is at 0 K. No growth is in equilibrium with so unstable a crystal. Its own atoms' chemical potentials are on average 0.07 eV higher than those that are used, and one element's may be many times that, which would shift the formation energies, but not the levels.", "The remaining notes are on the crystal's structure and ground state.", "Another structure of this formula, one from the Materials Project in space group R-3, lies 41 meV per atom below the crystal."], "on_the_method": {"known_error": "This sort of defect wasn't checked systematically, but donors' levels deeper than 0.1 eV were 0.4 eV from measured ones on average, and anion vacancies' 0.6 eV; formation energies were 0.5 eV off for Schottky and Frenkel pairs, nearly all in halides, and a like calculation of neutral oxygen vacancies was 0.8 eV off."}}, "run_times": {"this_property": ["Our DFT code, r²SCAN single point, 2 runs (10 atoms): 5 s (80 k-points) and 7 s (270 k-points) on 4 vCPUs (AMD EPYC).", "Our DFT code, r²SCAN single point with band energies, 2 runs (10 atoms, 80 k-points): 5 s (bands at 19 k-points) and 9 s (bands at 138 k-points) on 4 vCPUs (AMD EPYC).", "Our DFT code, HSE06 single point with band energies (10 atoms, 80 k-points, bands at 5 k-points): 61 s on 16 vCPUs (AMD EPYC).", "Our DFT code, r²SCAN single point with band energies (10 atoms, 128 k-points, bands at 4 k-points): 8 s on 4 vCPUs (AMD EPYC).", "Our DFT code, r²SCAN DFPT Γ-point phonons, permittivity and Born charges with their ground state (10 atoms, 96 k-points, further k-points of its own for the field's response): 33 s on 16 vCPUs (Intel Xeon).", "pydefect, finite-size charge corrections, 24 runs: 2 to 4 s each on 4 vCPUs (AMD EPYC), summing to 57 s.", "Its runs, timed or not, include those on the perfect crystal, and any on an element, but not those behind its hull of competing phases."]}}